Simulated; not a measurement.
{"formula": "Ce2Pd3Si3", "space_group": "Pmmn", "property": "relaxed structure and formation energy", "method": {"name": "r²SCAN", "program": "dft", "known_error": "On alloys and other crystals with few anions or none in our tests, it missed measured formation enthalpies by 0.05 eV per atom and volumes by 1.5% on average."}, "notes": ["A learned potential took the relaxation's first steps, and DFT finished it. No distortion of lower symmetry was looked for, except any that an order of spins or orbitals brings, so the crystal may be unstable against one.", "The hull is built from a list of measured and predicted phases of these elements, in the same method. Most of those were relaxed by a learned potential and then loosely by DFT, which in a few left the potential's cell as it was.", "In our tests the cohesive energies of 22 transition metals missed by 0.4 eV per atom on average, and a compound carries its elements' errors in proportion.", "The states at the Fermi level are averaged over about 0.1 eV.", "A label such as Ce1 counts that element's sites, in the structure's order.", "The formation energy is relative to fcc Ce, fcc Pd (ferromagnetic in r²SCAN, unlike the real metal; the moments lower that metal by about 10 meV per Pd atom) and diamond Si.", "Our list of phases has no other structure of this formula, so none was compared.", "r²SCAN leaves the 4f electron of trivalent Ce at the Fermi level, which can make an insulator a metal. A partly filled 4f shell has several states in r²SCAN, and a calculation can end in one that is up to 0.1 eV per atom above the lowest.", "r²SCAN can give a metal moments that are too large, or that the real one lacks, and can choose the wrong order.", "The moment on Ce is the spin alone, without the orbital moment, which opposes the spin and is usually larger."], "values": {"formation_energy_eV_per_atom": -0.949, "energy_above_hull_meV_per_atom": 0, "cohesive_energy_eV_per_atom": 5.23, "band_gap_eV": 0.0, "states_at_fermi_level_per_eV_per_atom": 0.73, "unenhanced_sommerfeld_coefficient_mJ_per_K2_per_mol_of_atoms": 1.73, "density_g_per_cm3": 7.4, "volume_Å3_per_atom": 19.17, "magnetic_order": "antiferromagnetic", "kind_of_order_is_decided_in_this_method": true, "net_moment_μB_per_formula_unit": 0.0, "dimensions_of_bonding": 3, "is_polar": false, "nearest_neighbours_Å": {"Si–Si": 2.38, "Pd–Si": 2.43, "Ce–Pd": 3.19}, "neighbours": {"Ce1": "8 Pd (4 at 3.20, 2 at 3.29 and 2 at 3.33 Å) and 6 Si (2 at 3.20 and 4 at 3.23 Å) [1 more Si at 3.84 Å]", "Ce2": "6 Pd (2 at 3.19, 2 at 3.24 and 2 at 3.32 Å) and 8 Si (4 at 3.19 and 4 at 3.22 Å) [1 more Si at 3.80 Å]", "Pd1 and Pd3": "4 Si at 2.44 to 2.50 Å, 4 Pd at 2.98 Å and 4 Ce at 3.24 to 3.33 Å", "Pd2": "3 Si (1 at 2.43 and 2 at 2.46 Å) and 6 Ce (2 at 3.19 and 4 at 3.20 Å)", "Si1": "5 Pd (1 at 2.43, 2 at 2.44 and 2 at 2.50 Å) and 4 Ce at 3.23 Å [1 more Ce at 3.84 Å]", "Si2": "1 Si at 2.38 Å, 2 Pd at 2.46 Å and 6 Ce (4 at 3.19 and 2 at 3.20 Å)", "Si3": "1 Si at 2.38 Å, 4 Pd (2 at 2.46 and 2 at 2.48 Å) and 4 Ce at 3.22 Å [1 more Ce at 3.80 Å]"}, "lowest_mixture_of_other_formulas": [{"formula": "Ce3Pd4Si4", "space_group": "Immm", "share_of_atoms": 0.688, "formation_energy_eV_per_atom": -0.948, "structure_is_from": "the Materials Project"}, {"formula": "CePd2Si2", "space_group": "I4/mmm", "share_of_atoms": 0.312, "formation_energy_eV_per_atom": -0.941, "structure_is_from": "the Materials Project"}], "energy_above_that_mixture_meV_per_atom": -3}, "structure": {"origin_choice": 2, "cell": {"a": 4.236, "b": 4.188, "c": 17.288}, "sites": [["Ce", "2a", 0.25, 0.25, 0.1475], ["Ce", "2b", 0.25, 0.75, 0.6455], ["Pd", "2a", 0.25, 0.25, 0.5027], ["Pd", "2a", 0.25, 0.25, 0.7846], ["Pd", "2b", 0.25, 0.75, 0.9978], ["Si", "2a", 0.25, 0.25, 0.9254], ["Si", "2b", 0.25, 0.75, 0.2878], ["Si", "2b", 0.25, 0.75, 0.4255]], "relaxed_in": "r²SCAN", "before_relaxation": {"source": "a calculated one from the Open Quantum Materials Database", "space_group": "Pmmn", "origin_choice": 2, "cell": {"a": 4.251, "b": 4.253, "c": 17.339}, "sites": [["Ce", "2a", 0.25, 0.25, 0.1467], ["Ce", "2b", 0.25, 0.75, 0.6447], ["Pd", "2a", 0.25, 0.25, 0.5023], ["Pd", "2a", 0.25, 0.25, 0.7845], ["Pd", "2b", 0.25, 0.75, 0.9975], ["Si", "2a", 0.25, 0.25, 0.9256], ["Si", "2b", 0.25, 0.75, 0.2874], ["Si", "2b", 0.25, 0.75, 0.4259]]}}, "notes_on_the_results": {"notes": ["The relaxed crystal is itself among the listed phases, one from OQMD."]}, "run_times": {"relaxation_and_ground_state": ["r²SCAN single point, 2 runs (16 atoms): 1.7 min (32 k-points, spin-polarised) and 2.1 min (160 k-points, light settings) on 4 vCPUs (AMD EPYC).", "r²SCAN single point, 18 runs (spin-polarised): from 2.0 min (16 atoms, 192 k-points, light settings) to 22 min (16 atoms, 288 k-points) on 16 vCPUs (AMD EPYC), summing to 1.7 h.", "r²SCAN single point, 2 runs (32 atoms, spin-polarised): 9.4 min (96 k-points, light settings) and 24 min (144 k-points) on 32 vCPUs.", "r²SCAN relaxation, 2 runs (16 atoms, spin-polarised): 3.6 min (160 k-points, 6 steps) and 12 min (288 k-points, 5 steps) on 16 vCPUs (AMD EPYC).", "r²SCAN relaxation (32 atoms, 144 k-points, spin-polarised, 5 steps): 4.7 h on 32 vCPUs (Intel Xeon).", "r²SCAN single point, with its SCF unconverged (32 atoms, 96 k-points, spin-polarised, light settings): 73 min on 16 vCPUs (AMD EPYC).", "r²SCAN relaxation, with its SCF unconverged (32 atoms, 144 k-points, spin-polarised): 26 min on 16 vCPUs (AMD EPYC).", "r²SCAN single point with band energies, with its SCF unconverged, 2 runs (32 atoms, 144 k-points, bands at 194 k-points, spin-polarised): 20 to 45 min each on 16 vCPUs (AMD EPYC).", "r²SCAN single point with band energies (32 atoms, 144 k-points, bands at 194 k-points, spin-polarised): 2.2 h on 32 vCPUs (Intel Xeon).", "Together these used 314 vCPU-hours."]}}